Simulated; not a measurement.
{"material": "amorphous Si₄₆Zr₂₄Al₁₉B₁₁ oxynitride with 24% N", "family": "silicate glasses and oxynitrides", "design": {"base": "Si", "second": "Al", "second_percent": 19, "third": "B", "third_percent": 11, "fourth": "Zr", "fourth_percent": 24, "nitrogen": 24}, "nominal_atomic_percent": {"Al": 7.16, "B": 4.15, "N": 14.95, "O": 47.34, "Si": 17.35, "Zr": 9.05}, "method": "One cell of this glass, which learned potentials quenched from the melt and DFT then relaxed. One cell's values scatter about the glass's. Springs kept the hot anions from pairing. So fast a quench leaves more disorder than a real glass has, and the composition may really crystallise or unmix. VASP then calculated the cells in r²SCAN+rVV10 at one k-point, without spin. A cell counts as relaxed if no force is over 0.15 eV/Å. A learned potential proposes how the ions follow a strain or a field, and directions in which it slides are pinned. That can leave one cell's modulus a fifth too high. The moduli are Voigt's averages, an upper bound. Neighbours are counted within 1.32 times the cation's usual distance to its three nearest anions, and their means are over the cations. The mean bond length averages each kind of bond's median. The formation energy is from the elements' crystals and molecules, whose runs had their own cutoff and k-meshes, with no correction. The electrons' responses are plain r²SCAN's. The spectrum is of independent electrons on a finer mesh, with the empty bands raised by HSE06's shift. Tauc's line is fitted where α is 30,000 to 200,000 per cm, and no gap is given where it ends well below the cells' lowest transitions. The index is at 633 nm, from ε∞ in a finite field, with that spectrum's dispersion.", "check_against_measurements": {"summary": "Against measurements on dense films and bulk glasses of oxides and oxynitrides, this method's mean error, and its root-mean-square error in a change, were: density 1% low and 5% (45 cases); Young's modulus 18% low and 21% (29 cases); index 1% high and 3% (34 cases); dielectric constant κ 3% low and 37% (76 cases); Tauc gap 13% low and 23% (31 cases, and 1 with no value). Over amorphous materials of all sorts, they were 1% high and 2% for 50 bond lengths, and 1% high and 13% for 53 coordination numbers. No formation energy or thermal conductivity was compared.", "properties": {"density": {"bar": "met", "least_change_taken_as_resolved": "12%"}, "Young's modulus": {"bar": "missed, with an error in a change of 21% (23% among films), against a bar of 11% and 64% for predicting no change", "least_change_taken_as_resolved": "26%"}, "refractive index": {"bar": "missed, with an error in a change of 4.1% among films, against a bar of 3.5% and 19% for predicting no change", "least_change_taken_as_resolved": "7%"}, "dielectric constant κ": {"bar": "missed, with an error in a change of 37% (45% among films), against a bar of 15% and 90% for predicting no change", "least_change_taken_as_resolved": "45%"}, "Tauc gap": {"bar": "missed, with an error in a change of 23%, against a bar of 9% and 39% for predicting no change", "least_change_taken_as_resolved": "26%"}, "mean bond length": {"bar": "missed, with an error in a change of 2.7% among films, against a bar of 2% and 22% for predicting no change", "least_change_taken_as_resolved": "4%"}, "mean coordination number": {"bar": "missed, with an error in a change of 13% (15% among films), against a bar of 10% and 69% for predicting no change", "least_change_taken_as_resolved": "17%"}}}, "caution": "Some of these results are doubtful; see the notes after them.", "atoms_in_the_cell": {"Al": 7, "B": 4, "N": 15, "O": 46, "Si": 17, "Zr": 9}, "density_g_per_cm3": 3.25, "youngs_modulus_gpa": 83.577, "mean_coordination": 4.243, "mean_bond_length_angstrom": 1.804, "formation_energy_ev_per_atom": -2.575, "static_dielectric_constant": 8.634, "refractive_index": 1.819, "tauc_gap_ev": 4.12, "bulk_modulus_gpa": 63.287, "shear_modulus_gpa": 32.65, "electronic_dielectric_constant": 3.212, "hse06_gap_between_levels_at_gamma_ev": 3.679, "failures": [], "structure_from_the_learned_potential": {"cubic_cell_side_angstrom": 10.838, "positions_angstrom": {"Al": [[2.05, 1.657, 0.229], [10.279, 8.573, 7.081], [0.162, 4.197, 10.414], [8.443, 10.837, 2.913], [6.691, 4.132, 1.404], [5.527, 1.057, 7.04], [8.078, 4.014, 9.784]], "B": [[4.876, 8.579, 4.006], [1.809, 8.056, 5.574], [10.591, 1.325, 7.621], [5.887, 7.019, 7.562]], "N": [[7.713, 4.008, 5.383], [9.627, 0.835, 8.515], [3.152, 0.277, 10.237], [0.331, 6.017, 10.699], [9.544, 1.271, 3.703], [2.948, 8.371, 6.453], [7.328, 0.885, 6.81], [4.769, 9.786, 4.572], [2.913, 8.633, 9.213], [1.149, 1.53, 8.015], [4.956, 1.822, 8.624], [3.125, 5.458, 0.948], [1.837, 3.281, 10.089], [1.827, 6.485, 8.148], [3.337, 2.623, 1.088]], "O": [[10.058, 7.308, 8.267], [4.59, 6.706, 7.851], [1.291, 2.54, 3.989], [4.316, 8.713, 0.78], [5.53, 3.941, 7.2], [5.515, 1.194, 0.57], [6.741, 8.011, 10.467], [6.987, 0.616, 3.825], [2.148, 8.187, 4.261], [5.309, 10.067, 9.699], [0.386, 3.942, 1.485], [9.501, 3.236, 10.566], [8.537, 7.41, 1.354], [9.496, 5.905, 5.965], [10.061, 4.131, 4.046], [0.526, 7.795, 5.907], [3.004, 3.477, 7.646], [6.228, 6.002, 1.213], [6.313, 8.312, 7.882], [8.984, 9.622, 6.72], [0.858, 10.117, 3.148], [1.037, 4.334, 5.968], [2.25, 10.775, 5.713], [8.148, 5.742, 10.183], [10.699, 7.573, 2.84], [8.218, 3.873, 2.193], [1.62, 5.218, 3.589], [5.078, 1.509, 5.405], [6.759, 6.174, 6.975], [0.214, 4.041, 8.45], [4.328, 4.27, 9.733], [5.57, 3.283, 2.401], [4.464, 0.922, 2.883], [8.034, 4.016, 8.046], [2.107, 7.841, 1.824], [0.431, 1.194, 0.665], [4.959, 7.439, 3.507], [4.324, 10.496, 7.156], [8.633, 0.614, 1.262], [6.723, 3.497, 10.669], [10.658, 9.266, 10.644], [8.585, 9.137, 3.282], [10.248, 1.495, 6.238], [7.817, 10.082, 9.119], [0.634, 9.547, 7.957], [8.472, 6.361, 3.694]], "Si": [[3.76, 9.486, 10.335], [8.878, 5.126, 4.719], [6.601, 9.048, 9.272], [0.878, 4.081, 4.409], [1.202, 8.565, 2.979], [3.213, 3.993, 0.072], [8.418, 10.794, 7.696], [7.034, 4.539, 6.911], [7.492, 6.745, 0.343], [1.607, 3.12, 8.396], [5.389, 0.6, 4.145], [3.131, 7.458, 7.948], [4.806, 0.913, 10.001], [9.021, 7.65, 2.868], [4.749, 2.077, 1.762], [3.596, 9.837, 5.856], [4.493, 3.456, 8.336]], "Zr": [[8.279, 1.962, 5.295], [9.851, 0.156, 10.546], [0.693, 7.663, 9.647], [4.309, 6.905, 1.558], [0.572, 0.829, 4.499], [9.694, 2.721, 1.883], [1.157, 5.876, 1.723], [0.204, 5.67, 7.218], [2.215, 10.587, 8.05]]}}, "structure_relaxed_by_dft": {"cubic_cell_side_angstrom": 10.816, "positions_angstrom": {"Al": [[2.082, 1.679, 0.29], [10.282, 8.578, 7.035], [0.206, 4.219, 10.465], [8.38, 0.023, 2.929], [6.819, 3.948, 1.305], [5.473, 1.017, 7.052], [8.219, 3.866, 9.683]], "B": [[4.846, 8.557, 3.925], [1.794, 8.002, 5.467], [10.532, 1.383, 7.652], [5.834, 6.963, 7.573]], "N": [[7.635, 4.03, 5.33], [9.552, 0.868, 8.508], [3.129, 0.247, 10.287], [0.372, 6.048, 10.704], [9.486, 1.261, 3.777], [2.953, 8.25, 6.34], [7.272, 0.875, 6.82], [4.752, 9.737, 4.56], [2.89, 8.623, 9.154], [1.118, 1.576, 8.049], [4.879, 1.76, 8.646], [3.208, 5.518, 0.975], [1.878, 3.311, 10.11], [1.758, 6.485, 8.142], [3.375, 2.647, 1.126]], "O": [[10.022, 7.36, 8.271], [4.538, 6.644, 7.866], [1.188, 2.594, 3.932], [4.255, 8.609, 0.8], [5.582, 3.848, 7.251], [5.516, 1.133, 0.611], [6.702, 7.829, 10.396], [6.933, 0.642, 3.839], [2.088, 8.213, 4.136], [5.28, 9.98, 9.73], [0.437, 4.045, 1.508], [9.608, 3.11, 10.55], [8.597, 7.361, 1.271], [9.411, 5.947, 5.925], [10.011, 4.19, 4.027], [0.518, 7.759, 5.858], [3.021, 3.505, 7.677], [6.439, 5.797, 1.106], [6.239, 8.271, 7.86], [8.984, 9.637, 6.687], [0.697, 10.182, 3.216], [0.985, 4.347, 5.983], [2.24, 10.741, 5.711], [8.317, 5.619, 10.056], [10.571, 7.596, 2.962], [8.305, 3.791, 2.149], [1.605, 5.284, 3.601], [5.0, 1.48, 5.431], [6.743, 6.118, 7.044], [0.211, 4.073, 8.492], [4.391, 4.26, 9.768], [5.663, 3.235, 2.358], [4.42, 0.92, 2.908], [8.135, 3.938, 7.942], [1.765, 8.072, 1.59], [0.486, 1.247, 0.81], [4.955, 7.444, 3.362], [4.286, 10.416, 7.156], [8.637, 0.672, 1.309], [6.84, 3.346, 10.53], [10.615, 9.398, 10.519], [8.389, 9.11, 3.192], [10.191, 1.581, 6.271], [7.772, 10.011, 9.098], [0.676, 9.574, 7.853], [8.326, 6.348, 3.638]], "Si": [[3.69, 9.414, 10.355], [8.79, 5.153, 4.685], [6.562, 8.973, 9.258], [0.841, 4.147, 4.409], [1.054, 8.651, 2.927], [3.252, 4.018, 0.121], [8.375, 10.763, 7.693], [7.046, 4.502, 6.896], [7.638, 6.618, 0.233], [1.609, 3.167, 8.416], [5.341, 0.576, 4.17], [3.081, 7.421, 7.892], [4.788, 0.852, 10.031], [8.922, 7.636, 2.839], [4.765, 2.051, 1.789], [3.566, 9.759, 5.834], [4.507, 3.421, 8.372]], "Zr": [[8.211, 1.976, 5.312], [9.847, 0.335, 10.548], [0.695, 7.717, 9.664], [4.648, 6.771, 1.399], [0.546, 0.879, 4.594], [9.849, 2.697, 2.005], [1.233, 6.004, 1.732], [0.111, 5.682, 7.242], [2.226, 10.628, 8.053]]}}, "notes_on_the_results": {"known_limit": "Over the 6 cells of amorphous Si₄₆Zr₂₄Al₁₉B₁₁ oxynitride with 24% N, 2 of the 25 B atoms have only two neighbours. The learned potential's fast quench often leaves such atoms, so boron's coordination here, and the properties that depend on it, needn't be a real glass's."}, "run_times": ["melt and quench on the learned potential PET-MAD-S 1.6 (with VASP's single points, to correct its pressure), 6 runs (98 to 103 atoms): 3,512 to 10,738 s each on 4 vCPUs (AMD EPYC, Intel Xeon).", "r²SCAN+rVV10 relaxation in VASP, 6 runs (98 to 103 atoms): 204 to 674 s each on 16 vCPUs (AMD EPYC, Intel Xeon).", "r²SCAN response to a field in VASP, 4 runs (98 to 103 atoms): 1,455 to 2,195 s each on 16 vCPUs (AMD EPYC).", "r²SCAN+rVV10 force constants in VASP, 4 runs (98 to 103 atoms): 312 to 680 s each on 16 vCPUs (AMD EPYC, Intel Xeon).", "r²SCAN+rVV10 elastic constants in VASP, 5 runs (98 to 103 atoms): 569 to 927 s each on 16 vCPUs (AMD EPYC, Intel Xeon).", "HSE06 levels in VASP, 4 runs (98 to 103 atoms): 177 to 308 s each on 16 vCPUs (AMD EPYC).", "r²SCAN optical spectrum in VASP, 4 runs (98 to 103 atoms): 509 to 695 s each on 16 vCPUs (AMD EPYC).", "r²SCAN+rVV10 elastic constants in VASP, with no result: 480 s on 16 vCPUs (Intel Xeon)."]}